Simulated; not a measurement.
{"formula": "NH4(C2HO4)(C2H2O4)·2H2O", "space_group": "P-1", "property": "orbital make-up of the electronic states", "method": {"name": "r²SCAN+rVV10, with Löwdin's projections of the states", "program": "our DFT code", "known_error": "In our tests on 61 crystals, our DFT code and VASP agreed within 0.05 eV on a centre and 1 point on a share nine times in ten, but another choice of orbitals often changes a share by 10 to 60% of itself, and typically moves a centre by 0.1 eV, or by 0.3 for an early metal's d and 0.7 for a metal's p."}, "notes": ["Our DFT code projects the states on free atoms' orbitals, made orthogonal by Löwdin's method, and our own script averages over energy, so counts and shares are approximate.", "A shell's centre is the mean energy of the middle 80% of its filled states, over all its element's atoms, and its marks are the means around their 10% and 90% points. Its count includes its share of the bonds, so a formally empty shell has one too.", "Energies are from the valence-band top, and states are counted down to −12 eV. A shell may have gaps between its marks, so its centre is a mean and needn't be a level. Weight in a distant band can pull a mark far out, and the centre too.", "The shares of the highest filled and the lowest empty state are means over any states that are degenerate with them. Those within 0.3 eV can differ, since a flatter band nearby can outweigh that state.", "The rest of the states lies in shells that aren't named, such as most elements' outer s, or in no orbital, as between the atoms.", "The remaining notes are on the crystal's structure and ground state.", "In a crystal of molecules, the gap in r²SCAN+rVV10 was typically 35 to 45% narrower than by G₀W₀ in our tests."], "caution": "Some of these results are doubtful; see the notes after them.", "values": {"filled_shells": {"C 2p": {"electrons_per_atom": 1.9, "centre_eV": -6.25, "lower_mark_eV": -11.2, "upper_mark_eV": -3.0}, "H 1s": {"electrons_per_atom": 0.4, "centre_eV": -7.07, "lower_mark_eV": -9.3, "upper_mark_eV": -4.6}, "O 2p": {"electrons_per_atom": 4.8, "centre_eV": -3.48, "lower_mark_eV": -7.7, "upper_mark_eV": -0.7}, "N 2p": {"electrons_per_atom": 4.2, "centre_eV": -6.5, "lower_mark_eV": -7.4, "upper_mark_eV": -4.6}}, "shares_within_0.3_eV_of_the_valence_band_top_percent": {"O 2p": 87, "C 2p": 5, "N 2p": 2, "H 1s": 1, "the rest": 5}, "shares_within_0.3_eV_of_the_conduction_band_bottom_percent": {"C 2p": 48, "O 2p": 48, "the rest": 4}, "shares_of_the_highest_filled_state_percent": {"O 2p": 84, "C 2p": 8, "N 2p": 1, "H 1s": 1, "the rest": 6}, "shares_of_the_lowest_empty_state_percent": {"C 2p": 49, "O 2p": 48, "the rest": 3}}, "structure": {"cell": {"a": 6.034, "b": 7.142, "c": 10.324, "alpha": 95.76, "beta": 99.48, "gamma": 94.74}, "sites": [["C", "2i", 0.0042, 0.0484, 0.4368], ["C", "2i", 0.0832, 0.5097, 0.5659], ["C", "2i", 0.2273, 0.9297, 0.9579], ["C", "2i", 0.2514, 0.8211, 0.0813], ["H", "2i", 0.1315, 0.4251, 0.7464], ["H", "2i", 0.1656, 0.93, 0.7403], ["H", "2i", 0.2366, 0.5129, 0.9267], ["H", "2i", 0.2339, 0.2925, 0.2816], ["H", "2i", 0.2651, 0.2974, 0.8886], ["H", "2i", 0.2932, 0.4693, 0.1913], ["H", "2i", 0.3314, 0.2445, 0.1417], ["H", "2i", 0.3542, 0.6981, 0.4381], ["H", "2i", 0.3585, 0.8506, 0.2725], ["H", "2i", 0.4087, 0.2017, 0.5707], ["H", "2i", 0.5002, 0.3671, 0.2768], ["O", "2i", 0.0074, 0.4204, 0.654], ["O", "2i", 0.1667, 0.0063, 0.6552], ["O", "2i", 0.1623, 0.1655, 0.4314], ["O", "2i", 0.1749, 0.8278, 0.8487], ["O", "2i", 0.2124, 0.6484, 0.0701], ["O", "2i", 0.2622, 0.1059, 0.9769], ["O", "2i", 0.2664, 0.6044, 0.5784], ["O", "2i", 0.2757, 0.4229, 0.8571], ["O", "2i", 0.3155, 0.9292, 0.1918], ["O", "2i", 0.4456, 0.7475, 0.3768], ["N", "2i", 0.3394, 0.3439, 0.2225]], "relaxed_in": "r²SCAN+rVV10", "starting_structure": "a measured one from the Crystallography Open Database"}, "ground_state": {"method": "r²SCAN+rVV10", "program": "our DFT code", "energy_above_hull_meV_per_atom": 48, "magnetic_order": "none"}, "notes_on_the_results": {"notes": ["What a shell has below the lowest energy that is counted, as in the 2s bands of N, O and F, is left out, so its count can be short. That limit may run through a band here, so the marks and centres of C 2p may depend on it.", "The remaining notes are on the crystal's structure and ground state.", "Its volume ends 7% smaller than in the measured structure from which it began. The calculation leaves out thermal and zero-point expansion."]}, "run_times": {"this_property": ["Our DFT code, r²SCAN+rVV10 single point with density of states (52 atoms, 60 k-points, 480-point k-mesh for the density of states): 79 s on 16 vCPUs (AMD EPYC)."]}}